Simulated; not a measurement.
{"formula": "Al4Sb3As", "space_group": "P-43m", "property": "a dopant's or impurity's charge states, levels and formation energy", "of": {"defect": "B on Sb's site"}, "series": ["Guests on Sb's site in Al4Sb3As (P-43m)", "B on Sb's site in different crystals"], "results": {"r²SCAN+rVV10": {"method": {"name": "r²SCAN+rVV10 supercell at one k-point, searched from several starting structures in PBEsol, corrected for its size, and set against HSE06's band edges", "program": "VASP 6.6.1 for the supercells and the alignment of the band edges, and our DFT code for the host's permittivities, gap in HSE06 and competing phases, with our own scripts for the search, the relaxations and the size correction", "known_error": "As it's run here, against 16 measured levels of s and p elements on a site (12 in Si or Ge), this method was 0.09 eV off on average, or 7% of the gap (34% at worst), where guessing mid-gap is 31% off. That passed our mark. It gave no value for 2 more. The tests of the method as it's run here weren't blind: the calculation, and our rules for which values count, were refined after results on those cases had been seen, though nothing was fitted to them. Formation energies were checked only for 8 interstitial 3d metals in Si, and were 0.43 eV (16%) from measured ones on average, and mostly too low.", "formation_energies": "They are VASP's, all raised by 0.07 eV, which is our DFT code's difference from it on single points at a charge of −2, each with its own elements. That is because VASP's PAW files here are lighter."}, "values": {"host_band_gap_in_HSE06_eV": 1.42, "stable_charges": [0, -1, -2], "further_charges_may_be_stable": true, "transition_levels": [{"charges": "0/-1", "above_valence_band_eV": null, "below_conduction_band_eV": null}, {"charges": "-1/-2", "above_valence_band_eV": 0.47, "below_conduction_band_eV": 0.96}], "formation_energy_with_fermi_level_at_valence_band_top_eV": {"0": null, "-1": 3.06, "-2": 3.53}, "formation_energy_with_fermi_level_in_mid_gap_eV": 2.1, "growth_for_these_energies": {"favours_the_defect": "most", "chemical_potentials_from_elements_at_0_K_eV": {"B": -0.1, "Sb": -0.48}, "in_equilibrium_with": ["the phases into which the crystal would decompose, in its place", "elemental Al", "solid Al₂₃B₅₀ from the Materials Project", "solid AlSb from the Materials Project"]}, "unpaired_electrons": {"-1": 1, "-2": 0}}, "bader_charges": {"method": "Bader's partition of r²SCAN+rVV10's density in our DFT code, on VASP's structures and spins, in units of e. They are usually much smaller than formal charges.", "by_the_cell's_charge": {"−1": {"guest": -2.67, "atom_that_it_replaces": -1.87, "nearest_neighbours": [{"element": "Al", "count": 4, "mean_charge": 1.89, "in_the_perfect_crystal": 1.91}]}, "−2": {"guest": -2.93, "atom_that_it_replaces": -1.87, "nearest_neighbours": [{"element": "Al", "count": 4, "mean_charge": 1.9, "in_the_perfect_crystal": 1.91}]}}}, "second_code": {"method": "Our DFT code repeated the stable states in r²SCAN+rVV10 as single points on VASP's structures and spins, with its own PAW files and its own energies of the elements. It then searched each for a lower electronic state, with the spin free and the atoms held. The structures, the band edges, any change in a larger supercell and any hydrogen-like estimate are taken from the first calculation, so those aren't checked.", "levels_above_valence_band": {"(−1/−2)": {"VASP_eV": 0.47, "dft_eV": 0.45, "difference_as_percent_of_the_gap": -0.8}}, "formation_energy_from_the_elements_in_mid_gap": {"VASP_eV": 2.41, "dft_eV": 2.48, "difference_as_percent": 2.7}, "search_by_charge": {"−1": "It found no state more than 0.05 eV lower.", "−2": "It found no state more than 0.05 eV lower."}}}, "HSE06": {"method": {"name": "HSE06 supercell at one k-point, with the atoms relaxed from where r²SCAN+rVV10 left them after a search in PBEsol, and corrected for its size", "program": "Our DFT code, after the semilocal runs in VASP 6.6.1, with our own scripts for the search, the relaxations and the size correction", "known_error": "As it's run here, against 18 measured levels of s and p elements on a site (13 in Si or Ge), this method was 0.08 eV off on average, or 9% of the gap (36% at worst), and mostly too high, where guessing mid-gap is 32% off. That passed our mark. The tests of the method as it's run here weren't blind: the calculation, and our rules for which values count, were refined after results on those cases had been seen, though nothing was fitted to them."}, "values": {"host_band_gap_eV": 1.42, "stable_charges": [0, -1, -2], "further_charges_may_be_stable": true, "transition_levels": [{"charges": "0/-1", "above_valence_band_eV": null, "below_conduction_band_eV": null}, {"charges": "-1/-2", "above_valence_band_eV": 0.33, "below_conduction_band_eV": 1.09}]}}, "DD-RSH-CAM": {"method": {"name": "DD-RSH-CAM supercell at one k-point, with the atoms relaxed from where r²SCAN+rVV10 left them after a search in PBEsol, and corrected for its size", "program": "Our DFT code, after the semilocal runs in VASP 6.6.1, with our own scripts for the search, the relaxations and the size correction", "known_error": "As it's run here, against 16 measured levels of s and p elements on a site (13 in Si or Ge), this method was 0.10 eV off on average, or 10% of the gap (42% at worst), and mostly too high, where guessing mid-gap is 31% off. That passed our mark. It gave no value for 2 more. The tests of the method as it's run here weren't blind: the calculation, and our rules for which values count, were refined after results on those cases had been seen, though nothing was fitted to them."}, "values": {"host_band_gap_eV": 1.47, "stable_charges": [0, -1, -2], "further_charges_may_be_stable": true, "transition_levels": [{"charges": "0/-1", "above_valence_band_eV": null, "below_conduction_band_eV": null}, {"charges": "-1/-2", "above_valence_band_eV": 0.39, "below_conduction_band_eV": 1.08}]}}}, "formation_energy_from_the_elements_in_mid_gap": {"about": "The guest comes from its element at 0 K, and any atom that it replaces returns to its own, so no compound limits their chemical potentials. The Fermi level is in the middle of HSE06's gap, and each method has its own lowest charge there. The elements have r²SCAN's structures and magnetic orders in each method, but for weak moments and moves worth under 0.05 eV, and any change that r²SCAN found in a larger supercell is added in each. Unless it's noted otherwise, the r²SCAN and rev-vdW-DF2 values are VASP's, shifted by our DFT code's difference from it on single points in r²SCAN. The HSE06 value comes from the same code and supercells as its levels, with no dispersion forces. The rev-vdW-DF2 value comes from single points in VASP on r²SCAN's structures and spins, at each charge within 0.5 eV of the lowest in r²SCAN. HSE06's and rev-vdW-DF2's formation energies haven't been checked against measurements.", "r²SCAN+rVV10": {"program": "VASP, shifted towards our DFT code", "charge": -2, "energy_eV": 2.48}, "HSE06": {"program": "our DFT code", "charge": -2, "energy_eV": 2.49, "by_charge_with_fermi_level_at_valence_band_top_eV": {"−1": 3.58, "−2": 3.91}}, "rev-vdW-DF2": {"program": "VASP, shifted towards our DFT code", "charge": -2, "energy_eV": 1.9}, "agreement": {"on_the_sign": "they agree", "spread_eV": 0.59, "spread_as_percent_of_the_mean_size": 26}}, "explaining_quantities": {"about": "These are for the first supercell, and the charges that came out stable, except those whose energy is only an estimate. Each functional relaxes from the last one's structure, and stops once it's predicted to gain under 8 meV more (16 in r²SCAN, after its first step), so distances may be a few hundredths of an Å off its own minimum, or still the last one's. One k-point can split bonds that should be equal, by as much as 6% for a soft centre in a narrow gap, and so a splitting of that size doesn't show a real distortion. A guest's move off its site may be false too. Orbitals are Kohn–Sham ones at the supercell's one k-point, which misses the band edges, and count from that functional's own valence-band top with no correction for the cell's charge, so they aren't transition levels. The nearest atoms needn't all be bonded.", "host_band_edges_on_r²SCAN+rVV10's_structure_with_the_mean_potentials_aligned": {"r²SCAN+rVV10": {"valence_band_top_eV": 0.0, "conduction_band_bottom_eV": 1.13}, "HSE06": {"valence_band_top_eV": -0.26, "conduction_band_bottom_eV": 1.17}}, "host_static_permittivity_in_r²SCAN_principal_values": [11.3, 11.3, 11.3], "r²SCAN+rVV10": {"moments_and_shares": "within VASP's atomic spheres", "nearest_atoms_of_the_replaced_atom_Å": {"Al": [2.65, 2.65, 2.65, 2.65]}, "by_charge": {"-1": {"nearest_atoms_Å": {"Al": [2.13, 2.14, 2.15, 2.15]}, "guest_off_its_site_Å": 0.02, "largest_move_of_a_host_atom_Å": 0.52, "the_cell's_moment_μB": 1, "moment_on_the_guest_μB": 0.19, "highest_filled_orbital": {"eV": -0.35, "percent_on_the_guest": 4}, "lowest_empty_orbital": {"eV": 0.02, "percent_on_the_guest": 27}}, "-2": {"no_atom_moved_in_this_functional": true, "nearest_atoms_Å": {"Al": [2.1, 2.1, 2.1, 2.11]}, "guest_off_its_site_Å": 0.01, "largest_move_of_a_host_atom_Å": 0.56, "the_cell's_moment_μB": 0, "highest_filled_orbital": {"eV": -0.21, "percent_on_the_guest": 17}, "lowest_empty_orbital": {"eV": 1.72, "percent_on_the_guest": 0}}}}, "HSE06": {"moments_and_shares": "Hirshfeld's and Voronoi's, in our DFT code", "nearest_atoms_of_the_replaced_atom_Å": {"Al": [2.65, 2.65, 2.65, 2.65]}, "by_charge": {"-1": {"nearest_atoms_Å": {"Al": [2.17, 2.18, 2.19, 2.2]}, "guest_off_its_site_Å": 0.02, "largest_move_of_a_host_atom_Å": 0.49, "the_cell's_moment_μB": 1, "moment_on_the_guest_μB": 0.34, "highest_filled_orbital": {"eV": -0.39, "percent_on_the_guest": 4}, "lowest_empty_orbital": {"eV": 0.43, "percent_on_the_guest": 29}}, "-2": {"nearest_atoms_Å": {"Al": [2.1, 2.11, 2.11, 2.11]}, "guest_off_its_site_Å": 0.02, "largest_move_of_a_host_atom_Å": 0.55, "the_cell's_moment_μB": 0, "highest_filled_orbital": {"eV": -0.27, "percent_on_the_guest": 12}, "lowest_empty_orbital": {"eV": 2.05, "percent_on_the_guest": 1}}}}, "DD-RSH-CAM": {"moments_and_shares": "Hirshfeld's and Voronoi's, in our DFT code", "nearest_atoms_of_the_replaced_atom_Å": {"Al": [2.65, 2.65, 2.65, 2.65]}, "by_charge": {"-1": {"nearest_atoms_Å": {"Al": [2.17, 2.18, 2.19, 2.2]}, "guest_off_its_site_Å": 0.02, "largest_move_of_a_host_atom_Å": 0.49, "the_cell's_moment_μB": 1, "moment_on_the_guest_μB": 0.34, "highest_filled_orbital": {"eV": -0.39, "percent_on_the_guest": 4}, "lowest_empty_orbital": {"eV": 0.52, "percent_on_the_guest": 28}}, "-2": {"nearest_atoms_Å": {"Al": [2.1, 2.11, 2.11, 2.11]}, "guest_off_its_site_Å": 0.02, "largest_move_of_a_host_atom_Å": 0.55, "the_cell's_moment_μB": 0, "highest_filled_orbital": {"eV": -0.26, "percent_on_the_guest": 12}, "lowest_empty_orbital": {"eV": 2.1, "percent_on_the_guest": 1}}}}}, "structure": {"host": {"relaxed_in": "r²SCAN+rVV10", "relaxed_by": "our DFT code", "cell": {"a": 6.035}, "sites": [["Al", "4e", 0.2401, 0.2401, 0.2401], ["Sb", "3c", 0, 0.5, 0.5], ["As", "1a", 0, 0, 0]], "starting_structure": "an ordered model of a disordered alloy, made by putting other elements into a structure from the Materials Project or the Crystallography Open Database and relaxing it with the learned potential PET-OMat"}, "defect_in_r²SCAN+rVV10": {"supercell_vectors_Å": [[-6.035, -6.035, 6.035], [-6.035, 6.035, 6.035], [-6.035, 0.0, -12.07]], "the_16_nearest_atoms_from_the_guest_by_charge_Å": {"-1": [["Al", 1.13, -1.26, -1.29], ["Al", -1.12, -1.26, 1.31], ["Al", -1.1, 1.34, -1.27], ["Al", 1.1, 1.33, 1.28], ["Sb", -2.92, 0.05, -2.91], ["Sb", -2.92, -2.91, 0.04], ["Sb", 2.92, 0.04, 2.92], ["Sb", 2.93, -2.92, -0.03], ["Sb", 2.93, 2.94, 0.02], ["As", 0.01, -2.93, -2.94], ["Sb", -2.93, 2.94, -0.01], ["Sb", 2.93, -0.01, -2.95], ["As", -0.01, -2.93, 2.95], ["Sb", -2.93, -0.01, 2.96], ["As", 0.01, 2.97, -2.95], ["As", -0.01, 2.97, 2.95]], "-2": [["Al", -1.15, 1.24, -1.24], ["Al", -1.16, -1.24, 1.24], ["Al", 1.17, -1.24, -1.24], ["Al", 1.16, 1.24, 1.24], ["As", 0.03, 2.91, 2.92], ["As", -0.02, 2.91, -2.92], ["As", -0.03, -2.92, 2.91], ["As", 0.04, -2.92, -2.91], ["Sb", -2.94, 2.92, -0.02], ["Sb", 2.95, 2.92, 0.02], ["Sb", -2.94, 0.03, -2.92], ["Sb", 2.95, 0.04, 2.92], ["Sb", -2.94, -2.95, 0.05], ["Sb", -2.95, -0.05, 2.95], ["Sb", 2.95, -2.95, -0.06], ["Sb", 2.96, -0.05, -2.95]]}}}, "notes": {"on all the methods": ["Charges from +2 to −2 were calculated, in a supercell of 48 atoms whose images lie 10.5 Å apart. There, at one mean-value k-point, away from Γ, VASP relaxed 32 defect structures with PBEsol, and then, with r²SCAN+rVV10, the best at each charge that the defect held. A relaxation stops, often at its first step in the second functional, once it is predicted to gain under 4 meV more in the first or 8 meV in the second (16 after its first step), and that gain is counted. One that runs out of steps may have up to 50 meV left. The size correction (after Kumagai and Oba) uses a static permittivity of 11.3. Of the structures in PBEsol, 12 began from random distortions, at charges of 0, −1 and −2. Where PBEsol left other forms near the best there, the lowest few were relaxed in r²SCAN+rVV10 too. That stage found no clearly lower state that is counted.", "With r²SCAN+rVV10, VASP also ran the states that are stable or nearly so in a larger supercell, of 96 atoms whose images lie 14.8 Å apart, but at a charge of −1, a carrier that was held in the first cell didn't stay localised there by our test, which can be too strict. So they all keep the first cell's energies, of which that state's is less sure than usual.", "Only the nearest neighbours are listed, so longer bonds may be left out.", "Every value leaves out spin–orbit coupling, which in r²SCAN+rVV10 narrows the host's gap by 0.18 eV (16%).", "The host was relaxed with its symmetry kept. On a coarser k-mesh that both codes took, VASP's gap with the supercell's PAW files differs from our DFT code's in HSE06 by +0.018 eV (+1.3%), and in DD-RSH-CAM by +0.088 eV (+6.0%). The conduction-band bottom is set by our DFT code's gap, so depths below it from VASP's cells would change by as much against VASP's own.", "DD-RSH-CAM's share of exact exchange comes from the electronic permittivity in r²SCAN, and wasn't made self-consistent. Fitted to the screening in the random-phase approximation on r²SCAN's bands, its inverse range is 1.16 Å⁻¹.", "The search can still miss a lower structure. In 91 settled defects of a random sample, twelve further random starting structures at each charge that they held lowered the least energy at some Fermi level by over 0.1 eV in 11, in r²SCAN's first supercell. The median of those falls was 0.4 eV (17% of the gap), and the largest 1.9 eV. Counting unstable charges too, 27 of 424 states fell by over 0.1 eV. This record's values include no such further random structures.", "These energies are the first supercell's alone, at one k-point. ", "To scale any error here, 0.1 eV is 7% of this crystal's gap in HSE06. The tests and other runs of ours that the methods' notes cite mostly used earlier builds of the programs."], "on r²SCAN+rVV10": ["Aligned by the mean electrostatic potential, HSE06's valence-band top lies 0.26 eV below r²SCAN+rVV10's, and its conduction-band bottom 0.04 eV above r²SCAN+rVV10's, whose gap is 1.13 eV with the supercell's settings. Unless it is said below, a deep level stays put while those edges move, so its depth changes by that edge's shift.", "The level (0/−1) isn't given: a further hole may well be held like the one before it, but this method can't show how deeply. It isn't known whether the defect can turn positive.", "At a charge of −2, it has 4 Al at 2.10 Å, where Sb had 4 Al at 2.65 Å. At a charge of −1, with one unpaired electron and 40% of the atoms' spin on one B, it has 4 Al at 2.14 Å, where Sb had 4 Al at 2.65 Å.", "These energies put the crystal 26 meV per atom above its competing phases of other formulas, which is within the functional's error, so it is taken as level with them, which narrows the chemical potentials' range or fixes them.", "The following capture's numbers are only for information, and aren't settled, since a carrier didn't stay localised in the larger supercell. At a charge of −1 the defect can capture an electron from the conduction-band bottom, which frees 0.96 eV. The atoms then move, by 1.8 amu^½ Å in mass-weighted distance, and give 0.14 eV to phonons, so the emission peaks at 0.82 eV. Of that relaxation, 0.02 eV is the correction for the cell's size, mostly for the ions' polarisation beyond it. The motion and its forces are only those within the cell. By the forces that set off that motion, the phonons' mean energy is 33 meV, and so the Huang–Rhys factor is 4.2. That makes the band 0.16 eV wide at half its height in the cold, and 0.21 eV at 300 K. The two states' parabolas cross 1.2 eV up, which is the classical barrier to capture without light. Any error in HSE06's gap passes into these energies.", "These further numbers aren't settled. By r²SCAN+rVV10's own states, at +2, +1, 0, −1 and −2, (0/−1) lies 0.24 eV inside the valence band. A carrier in a wide orbital is counted from its band edge there, and moves with it from r²SCAN to HSE06. The energy of so spread a hole depends on the cell. At its one k-point, the perfect crystal's highest filled level lies 0.49 eV below the valence-band top.", "These numbers aren't settled, and are only for information. With the Fermi level at the valence-band top, the formation energy came out at 3.00 eV or less at a charge of 0. A bound isn't a run's energy, but that of the next charge with a weakly bound carrier added.", "With the Fermi level at the valence-band top, the formation energy is 4.71 eV at a charge of +2 and 4.03 eV at +1. By these runs those charges are never stable, and in a larger cell the defect may not keep them.", "The chemical potentials rest on energies at 0 K in r²SCAN+rVV10, by our DFT code, of the elements, the host and any competing phases, each relaxed within its symmetry and searched for lower magnetic states in small cells. Those phases were picked from lists of known and predicted crystals by earlier calculations and learned potentials' estimates, so one may have been missed. Unmeasured cells that seem to be only the host with a little of the guest weren't counted.", "The potentials depend on a compound of which our lists have no measured structure. If it isn't really so stable, the defect would usually cost less."], "on HSE06": ["Our DFT code then relaxed the perfect cell and eight of the defect's structures in HSE06, on the same lattice but without dispersion forces. The perfect cell's atoms moved by up to 0.01 Å, which gained 0.00 eV, and the defect's structures were given the same moves beforehand. The valence-band top and the gap of 1.42 eV are HSE06's by our DFT code for the crystal's own cell, whose atoms were relaxed likewise, but on a k-mesh and with its symmetry kept. That hardly changed the gap.", "At each structure's end our DFT code searched for a lower electronic state, with the net spin free. The atoms were held in that search, so it can miss a state that is lower only once they have moved. For the states that count it found none more than 0.03 eV lower.", "It isn't known whether the defect can turn positive.", "Counting from the valence-band top, the study from r²SCAN+rVV10's energies, in the same gap, has (0/−1) not settled; (−1/−2) at 0.47 eV.", "At a charge of −2, it has 4 Al at 2.11 Å, where Sb had 4 Al at 2.65 Å. At a charge of −1, with one unpaired electron and 34% of the atoms' spin on one B, it has 4 Al at 2.17 to 2.20 Å, where Sb had 4 Al at 2.65 Å.", "In HSE06 some of the charge is in a band at a charge of +1, so that state is left out.", "The defect's own relaxation in HSE06 gained 0.08 eV at +2, 0.05 eV at 0, 0.01 eV at −1 and 0.01 eV at −2.", "The atoms then move, by 2.6 amu^½ Å in mass-weighted distance, and give 0.30 eV to phonons, so the emission peaks at 0.79 eV. Of that relaxation, 0.03 eV is the correction for the cell's size, mostly for the ions' polarisation beyond it. The motion and its forces are only those within the cell. By the forces that set off that motion, the phonons' mean energy is 33 meV, and so the Huang–Rhys factor is 9.1. That makes the band 0.23 eV wide at half its height in the cold, and 0.31 eV at 300 K. The two states' parabolas cross 0.52 eV up, which is the classical barrier to capture without light. Any error in HSE06's gap passes into these energies. Stiff modes rule the phonons' mean energy, so the Huang–Rhys factor is a lower bound. This hybrid's light, as it's calculated here, wasn't checked against measurement. In r²SCAN+rVV10 a carrier at a charge of −1 didn't stay localised in the larger supercell. The hybrid wasn't run there, so the first cell's small size may be what holds its own, and this capture's numbers are less sure. This capture's relaxation rests on one k-point in the first supercell, and has no usable check on more. ", "These further numbers aren't settled. Another state at a charge of 0 isn't counted, since a carrier has a wide orbital, which in so small a cell gains too much by exchange with itself. If it is counted, then by HSE06's own states, at +2, +1, 0, −1 and −2, (0/−1) lies 0.19 eV inside the valence band. The energy of so spread a hole depends on the cell. At its one k-point, the perfect crystal's highest filled level lies 0.53 eV below the valence-band top, and the hole gains up to 0.10 eV by exchange with itself."], "on DD-RSH-CAM": ["Our DFT code then relaxed the perfect cell and eight of the defect's structures in DD-RSH-CAM, on the same lattice but without dispersion forces. The perfect cell's atoms moved by up to 0.01 Å, which gained 0.00 eV, and the defect's structures were given the same moves beforehand. The valence-band top and the gap of 1.47 eV are DD-RSH-CAM's by our DFT code for the crystal's own cell, whose atoms were relaxed likewise, but on a k-mesh and with its symmetry kept. That hardly changed the gap. DD-RSH-CAM's share of exact exchange falls from 100% at short range to 10% at long range, which is the inverse of the crystal's electronic permittivity, and is half way between at 0.4 Å.", "At each structure's end our DFT code searched for a lower electronic state, with the net spin free. The atoms were held in that search, so it can miss a state that is lower only once they have moved. At a charge of +2 it found a state 0.08 eV lower, with a net moment of 2.0 μB, which isn't counted, since a carrier is in a band or a wide orbital there, which gains too much by exchange with itself in so small a cell.", "It isn't known whether the defect can turn positive.", "Counting from the valence-band top, the study from r²SCAN+rVV10's energies, in HSE06's gap of 1.4 eV, has (0/−1) not settled; (−1/−2) at 0.47 eV. That puts (−1/−2) 0.96 eV below HSE06's conduction-band bottom.", "At a charge of −2, it has 4 Al at 2.11 Å, where Sb had 4 Al at 2.65 Å. At a charge of −1, with one unpaired electron and 34% of the atoms' spin on one B, it has 4 Al at 2.17 to 2.20 Å, where Sb had 4 Al at 2.65 Å.", "The defect's own relaxation in DD-RSH-CAM gained 0.02 eV at +2, 0.05 eV at +1, 0.03 eV at 0, 0.01 eV at −1 and 0.01 eV at −2.", "The atoms then move, by 2.6 amu^½ Å in mass-weighted distance, and give 0.28 eV to phonons, so the emission peaks at 0.80 eV. Of that relaxation, 0.03 eV is the correction for the cell's size, mostly for the ions' polarisation beyond it. The motion and its forces are only those within the cell. By the forces that set off that motion, the phonons' mean energy is 33 meV, and so the Huang–Rhys factor is 8.7. That makes the band 0.23 eV wide at half its height in the cold, and 0.30 eV at 300 K. The two states' parabolas cross 0.56 eV up, which is the classical barrier to capture without light. Any error in DD-RSH-CAM's gap passes into these energies. Stiff modes rule the phonons' mean energy, so the Huang–Rhys factor is a lower bound. This hybrid's light, as it's calculated here, wasn't checked against measurement. In r²SCAN+rVV10 a carrier at a charge of −1 didn't stay localised in the larger supercell. The hybrid wasn't run there, so the first cell's small size may be what holds its own, and this capture's numbers are less sure. This capture's relaxation rests on one k-point in the first supercell, and has no usable check on more. ", "These further numbers aren't settled. By DD-RSH-CAM's own states, at +2, +1, 0, −1 and −2, (0/−1) lies 0.11 eV inside the valence band. The energy of so spread a hole depends on the cell. At its one k-point, the perfect crystal's highest filled level lies 0.53 eV below the valence-band top, and the hole gains up to 0.17 eV by exchange with itself."]}, "run_times": ["HSE06 single point, with a search for lower states, in our DFT code, 2 runs (48 atoms): 38 to 119 s each on 8 vCPUs (AMD EPYC).", "HSE06 relaxation, with a search for lower states, in our DFT code, 9 runs (48 atoms): 61 to 961 s each on 8 vCPUs (AMD EPYC, Intel Xeon).", "HSE06 band edges of the host in our DFT code (8 atoms): 7 s on 16 vCPUs (AMD EPYC).", "HSE06 relaxation of the host's own cell in our DFT code (8 atoms): 12 s on 8 vCPUs (Intel Xeon).", "HSE06 band edges of the host in our DFT code (8 atoms): 7 s on 8 vCPUs (AMD EPYC).", "DD-RSH-CAM single point, with a search for lower states, in our DFT code, 2 runs (48 atoms): 115 to 170 s each on 8 vCPUs (AMD EPYC, Intel Xeon).", "DD-RSH-CAM relaxation, with a search for lower states, in our DFT code, 8 runs (48 atoms): 272 to 1,309 s each on 8 vCPUs (Intel Xeon).", "DD-RSH-CAM band edges of the host in our DFT code (8 atoms): 8 s on 16 vCPUs (AMD EPYC).", "DD-RSH-CAM relaxation of the host's own cell in our DFT code (8 atoms): 22 s on 8 vCPUs (Intel Xeon).", "DD-RSH-CAM band edges of the host in our DFT code (8 atoms): 44 s on 8 vCPUs (Intel Xeon).", "HSE06 single point of a reference in our DFT code, 2 runs (2 to 12 atoms): 18 s each on 8 vCPUs (AMD EPYC).", "r²SCAN+rVV10 single point, with a search for lower states, in our DFT code, 3 runs (48 atoms): 36 to 133 s each on 8 vCPUs (AMD EPYC, Intel Xeon).", "r²SCAN+rVV10 single point of a reference in our DFT code, 2 runs (2 to 12 atoms): 4 to 18 s each on 8 vCPUs (AMD EPYC, Intel Xeon)."]}